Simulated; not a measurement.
{"formula": "SrAg4Al4", "space_group": "I4/m", "property": "plasma frequency and Fermi velocity", "method": {"name": "r²SCAN", "program": "The DFT code and BoltzTraP2 26.3.1", "known_error": "In our tests on 28 metals, its plasma frequencies missed the measured ones by 13% in the median and were mostly too high, most of all in the magnets Fe and FeSn, at 1.7 and 2.6 times the measured."}, "notes": ["BoltzTraP2 interpolated the bands from 3162 irreducible k-points. The sums over the Fermi surface are at 300 K, without spin–orbit coupling. The plasma frequency is Drude's, unscreened. All electrons are taken to have one mean free path λ, which isn't calculated. Correlations that make electrons heavier are left out."], "structure": {"cell": {"a": 8.893, "c": 4.774}, "sites": [["Sr", "2a", 0, 0, 0], ["Ag", "8h", 0.2032, 0.3255, 0], ["Al", "8h", 0.1049, 0.6068, 0]], "relaxed_in": "r²SCAN", "starting_structure": "a calculated one from the Alexandria database"}, "values": {"plasma_frequency_eV": 3.31, "rms_fermi_velocity_1e5_m_per_s": 6.9, "resistivity_times_mean_free_path_1e-16_ohm_m2": 33.5, "lowest_plasma_frequency_eV": 2.81, "highest_plasma_frequency_eV": 4.13, "resistivity_times_mean_free_path_along_best_axis_1e-16_ohm_m2": 23.4, "resistivity_times_mean_free_path_along_worst_axis_1e-16_ohm_m2": 42.9}, "ground_state": {"method": "r²SCAN", "program": "dft", "energy_above_hull_meV_per_atom": 34, "magnetic_order": "none"}, "notes_on_the_results": {"notes": ["The plasma frequency is 2.81 eV in the ab plane and 4.13 along c, with a root mean square of 3.31. On their own k-mesh, these sums have 0.18 states per eV and atom at the Fermi level.", "The resistivity times λ is 42.9 × 10⁻¹⁶ Ω m² in the ab plane and 23.4 along c, with a harmonic mean of 33.5."]}, "run_times": {"this_property": ["r²SCAN single point with band energies (9 atoms, 256 k-points, bands at 60 k-points): 15 s on 4 vCPUs (AMD EPYC).", "r²SCAN single point with band energies, 10 runs (9 atoms, 256 k-points): from 7 s (bands at 168 k-points) to 24 s (bands at 1,132 k-points) on 16 vCPUs (AMD EPYC), summing to 2.5 min.", "BoltzTraP2, band interpolation and Boltzmann transport, 5 runs (9 atoms, 5 bands): from 6 s (60 irreducible k-points) to 49 s (3,162 irreducible k-points) on 4 vCPUs (Intel Xeon), summing to 77 s.", "Together these used 46 vCPU-minutes."]}}